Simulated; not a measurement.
{"formula": "SrNiN3", "space_group": "C2/m", "property": "relaxed structure and formation energy", "method": {"name": "r²SCAN", "program": "dft", "known_error": "On compounds other than oxides and halides in our tests, it missed measured formation enthalpies by 0.06 eV per atom and volumes by 1.6% on average. Its competing phases and elements may have used any of our builds. Put on one zero, their energies agreed within 0.13 meV per atom in nine of ten, but about one magnetic run in fifty ended in another state."}, "notes": ["A learned potential took the relaxation's first steps, and DFT finished it. No distortion of lower symmetry was looked for, except any that an order of spins or orbitals brings, so the crystal may be unstable against one.", "The hull is built from a list of measured and predicted phases of these elements, in the same method. Most of those were relaxed by a learned potential and then loosely by DFT, which in a few left the potential's cell as it was.", "In our tests the cohesive energies of 22 transition metals missed by 0.4 eV per atom on average, and a compound carries its elements' errors in proportion.", "A label such as N1 counts that element's sites, in the structure's order.", "Our list of phases has no other structure of this formula, so none was compared."], "caution": "Some of these results are doubtful; see the notes after them.", "structure": {"cell": {"a": 11.387, "b": 4.079, "c": 7.509, "beta": 103.59}, "sites": [["Sr", "4i", 0.1753, 0, 0.3049], ["Ni", "4i", 0.4617, 0, 0.3515], ["N", "4i", 0.3531, 0, 0.9717], ["N", "4i", 0.375, 0, 0.5314], ["N", "4i", 0.3955, 0, 0.1268]], "relaxed_in": "r²SCAN", "before_relaxation": {"source": "a calculated one from the Alexandria database", "space_group": "C2/m", "cell": {"a": 11.486, "b": 4.122, "c": 7.582, "beta": 103.91}, "sites": [["Sr", "4i", 0.1744, 0, 0.3076], ["Ni", "4i", 0.4615, 0, 0.3514], ["N", "4i", 0.3535, 0, 0.9696], ["N", "4i", 0.3746, 0, 0.531], ["N", "4i", 0.3949, 0, 0.1258]]}}, "values": {"formation_energy_eV_per_atom": -0.338, "energy_above_hull_meV_per_atom": 58, "cohesive_energy_eV_per_atom": 4.5, "band_gap_eV": 0.52, "gap_is_direct": false, "least_direct_gap_eV": 0.59, "density_g_per_cm3": 3.69, "volume_Å3_per_atom": 16.95, "magnetic_order": "none", "dimensions_of_bonding": 3, "is_polar": false, "nearest_neighbours_Å": {"N–N": 1.15, "Ni–N": 1.68, "Sr–N": 2.5}, "neighbours": {"Sr": "6 N (3 at 2.50 to 2.52 and 3 at 2.87 to 3.11 Å) [distorted SrN₆ trigonal prism; 1 more N at 3.57 Å]", "Ni": "3 N (1 at 1.68, 1 at 1.85 and 1 at 1.86 Å) and 1 Ni at 2.20 Å [NiN₃ trigonal plane]", "N1": "1 N at 1.15 Å and 2 Sr at 2.87 Å", "N2": "2 Ni at 1.85 and 1.86 Å (73° apart) and 3 Sr (1 at 2.50 and 2 at 2.52 Å)", "N3": "1 N at 1.15 Å, 1 Ni at 1.68 Å (N–N–Ni 178°) and 1 Sr at 3.11 Å"}, "shortest_distances_of_other_pairs_Å": {"Sr–Ni": 3.2, "Sr–Sr": 3.65}, "lowest_mixture_of_other_formulas": [{"formula": "SrN2", "space_group": "I4/mmm", "share_of_atoms": 0.6, "formation_energy_eV_per_atom": -0.654, "structure_is_from": "the Materials Project"}, {"formula": "N2", "space_group": "Pa-3", "share_of_atoms": 0.2, "formation_energy_eV_per_atom": -0.016, "structure_is_from": "the Materials Project"}, {"formula": "Ni", "share_of_atoms": 0.2}], "energy_above_that_mixture_meV_per_atom": 58}, "notes_on_the_results": {"notes": ["With a gap as narrow as this crystal's, r²SCAN can put the wrong valley lowest, as it does in Ge.", "Through its 6 N, Sr shares edges with 4 Sr and 1 Ni, and corners with 5 Ni. Through its 3 N, Ni shares edges with 1 Sr and 1 Ni, and corners with 5 Sr.", "The formation energy is relative to fcc Sr (ferromagnetic in r²SCAN, unlike the real metal; the moments lower that metal by about 8 meV per Sr atom), ferromagnetic fcc Ni and N₂ molecules.", "No lower state came from starting with parallel spins. The first, coarse run had moments, which died in the relaxation.", "The band gap is indirect, from the zone-boundary point k = (1, 0, 0) to Γ. The least direct gap lies at the zone-boundary point k = (1, 0, 0). Here k is in the reciprocal axes of the conventional cell.", "At its size, the gap in r²SCAN is typically 20 to 40% too narrow, by our tests, and can be under half the real one."]}, "run_times": {"relaxation_and_ground_state": ["The learned potential PET-OMat, first guess at the structure, which DFT may not use (10 atoms): 21 s on 4 vCPUs (AMD EPYC).", "r²SCAN single point, 5 runs (10 atoms): from 7 s (72 k-points, light settings) to 18 s (288 k-points) on 4 vCPUs (AMD EPYC), summing to 68 s.", "r²SCAN relaxation, 2 runs (10 atoms, 240 k-points, spin-polarised): 19 s (8 steps) and 20 s (7 steps) on 16 vCPUs (AMD EPYC).", "r²SCAN single point with band energies (10 atoms, 120 k-points, bands at 235 k-points): 11 s on 16 vCPUs (AMD EPYC).", "r²SCAN single point with band energies (10 atoms, 120 k-points, bands at 27 k-points): 12 s on 4 vCPUs (AMD EPYC).", "Together these used 20 vCPU-minutes."]}}